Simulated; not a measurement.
{"formula": "LaAuSb2", "space_group": "P4/nmm", "property": "the elastic constants, and the bulk, shear and Young's moduli", "method": {"name": "small strains, starting from the crystal as relaxed in vdW-DF2", "program": "VASP 6.6.1", "run_in": "vdW-DF2", "as_run": ["VASP strained the relaxed crystal, in vdW-DF2."], "in_general": "The cell is strained slightly along each independent direction, its atoms are relaxed, and the elastic constants are read from the stresses, in the ground state's own method and magnetic order. The moduli are Hill's means for a dense polycrystal at 0 K. They say how a perfect crystal gives at first, and nothing of when it yields or breaks. Our DFT code, VASP or ABINIT gives the forces and stresses, and our own scripts fit the constants to them. Outside our DFT code they also relax the atoms, and they correct VASP's stress for its cutoff."}, "notes": ["VASP strained the relaxed crystal, in vdW-DF2."], "structure": {"origin_choice": 2, "cell": {"a": 4.701, "c": 10.745}, "sites": [["La", "2c", 0.25, 0.25, 0.2504], ["Au", "2a", 0.75, 0.25, 0], ["Sb", "2b", 0.75, 0.25, 0.5], ["Sb", "2c", 0.25, 0.25, 0.8215]], "relaxed_in": "vdW-DF2", "starting_structure": "a measured one from the Crystallography Open Database"}, "values": {"bulk_modulus_in_GPa": null, "shear_modulus_in_GPa": null, "Young's_modulus_in_GPa": null}, "notes_on_the_results": {"notes": ["Stiffness: no result. A strained cell's calculation didn't finish."]}, "run_times": {"this_calculation": ["The learned potential PET-OMat, finite-difference Hessian to precondition DFT's relaxation (8 atoms): 10 s on 4 vCPUs (AMD EPYC).", "VASP, vdW-DF2 relaxation in a fixed cell for the elastic constants, unfinished (8 atoms, 1,575 k-points): 6.0 h on 16 vCPUs (Intel Xeon).", "Together these used 96 vCPU-hours."]}}